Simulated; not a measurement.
{"formula": "Li2UPuN4", "space_group": "I-4m2", "property": "magnetic ground state among collinear orders", "method": {"name": "r²SCAN", "program": "dft", "known_error": "On compounds of Ce, Yb and the actinides in our tests, it told rightly whether a magnet has a net moment or is an antiferromagnet in 29 of 41, and gave moments to 30 of 43 that have no magnetic order."}, "notes": ["The moments are spins alone, and a site's is that within a sphere whose radius is about 0.4 of its atom's shortest bond.", "A label such as N1 counts that element's sites, in the structure's order.", "The values with spin–orbit coupling rest on a further run, with no atom moved and the spins started along c. All the others leave it out. A small change in an actinide's spin doesn't show that the coupling matters little.", "A partly filled 5f shell has several states in r²SCAN, and a calculation can end in one that is up to 0.1 eV per atom above the lowest, with another gap and another ranking of the magnetic orders. In our tests against measurement, r²SCAN bound U₂N₃ too strongly, by 0.12 to 0.15 eV per atom, though it had UN's formation energy right.", "The moments on plutonium are the spins alone, without the orbital moment, which opposes the spin and is usually as large or larger. The real moments on plutonium, and their order, may be quite different, or they may vanish.", "r²SCAN puts the filled 5f levels of plutonium too high and the empty ones too low, so the real gap may be much wider than r²SCAN's.", "With spin–orbit coupling a gap in r²SCAN is usually too narrow, so it needn't be nearer the real one than the gap without."], "caution": "Some of these results are doubtful; see the notes after them.", "values": {"magnetic_order": "ferromagnetic", "kind_of_order_is_decided_in_this_method": false, "net_moment_μB_per_formula_unit": 4.0, "magnetisation_T": 0.44, "site_moments_μB": {"U": 0.13, "Pu": 3.48, "N1": -0.1, "N2": -0.04}, "with_spin_orbit": {"sizes_of_spin_moments_μB": {"Pu": 3.28}, "net_spin_moment_μB_per_formula_unit": 3.81}, "without_it_on_the_same_k_points": {"sizes_of_spin_moments_μB": {"Pu": 3.48}, "net_spin_moment_μB_per_formula_unit": 4.0}, "list_of_orders_from_another_structure_or_filling": [{"order": "spins opposed in half of the Pu–Pu pairs at 4.34 Å and half at 6.36 Å", "energy_meV_per_magnetic_atom": -252}, {"order": "spins opposed in all of the Pu–Pu pairs at 4.34 Å and half at 6.36 Å", "energy_meV_per_magnetic_atom": -94}, {"order": "parallel spins", "energy_meV_per_magnetic_atom": 0}, {"order": "spins opposed in none of the Pu–Pu pairs at 4.34 Å and all at 6.36 Å", "energy_meV_per_magnetic_atom": 6.3}]}, "structure": {"cell": {"a": 4.359, "c": 11.11}, "sites": [["Li", "2a", 0, 0, 0], ["Li", "2c", 0, 0.5, 0.25], ["U", "2b", 0, 0, 0.5], ["Pu", "2d", 0, 0.5, 0.75], ["N", "4e", 0, 0, 0.3033], ["N", "4f", 0, 0.5, 0.5308]], "relaxed_in": "r²SCAN", "starting_structure": "a calculated one from the Alexandria database"}, "ground_state": {"method": "r²SCAN", "program": "dft", "energy_above_hull_meV_per_atom": 0}, "notes_on_the_results": {"notes": ["By their coarse meshes of k-points, the list's energies can be several meV off.", "The magnetic order is undecided, since an order that lay near or below parallel spins in rougher runs has no final run on this structure. The values are for the lowest that has one. The pairs that N bridges at over 140° are Pu–N–Pu at 4.36 Å (150°).", "This is the lowest state found from eight collinear starts. The list's distances and energies, per Pu, are from rougher runs with fewer k-points, on the structure to which parallel spins first relaxed. With the two compared states relaxed and with the full k-points, the best other state lies 25 meV per Pu higher. In the list, the states at 0 and +6.3 are metals.", "Parallel spins gain 302 meV per Pu on leaving the crystal's symmetry, under which the electrons share a degenerate level's orbitals equally. That comes from filling some of those orbitals rather than others, together with the distortion, and mostly from the filling if the atoms hardly move.", "Spin–orbit coupling, which the search of orders leaves out, splits an f shell's levels by itself, so the real crystal may gain nothing by distorting.", "A distortion to a lower symmetry strains the crystal by up to 0.2% and shifts atoms by up to 0.02 Å, which is averaged out in the structure that is given. Before that averaging, Pu has 6 N at 2.23 to 2.44 Å.", "Another order, which lay 94 meV per Pu below parallel spins in the rougher runs, has no final run on this state's structure. So their lead may be smaller.", "The list is from before parallel spins gained 302 meV per Pu, so its differences hold much of that gain, and aren't couplings of the spins."]}}